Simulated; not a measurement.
{"formula": "CrAu6Al2", "space_group": "Fmmm", "property": "relaxed structure and formation energy", "method": {"name": "r²SCAN", "program": "our DFT code", "known_error": "On magnetic metals in our tests, it missed measured formation enthalpies by 0.08 eV per atom and volumes by 2% on average. Its competing phases and elements may have used any of our builds. Put on one zero, their energies agreed within 0.13 meV per atom in nine of ten, but about one magnetic run in fifty ended in another state."}, "notes": ["A learned potential took the relaxation's first steps, and DFT finished it. No distortion of lower symmetry was looked for, except any that an order of spins or orbitals brings, so the crystal may be unstable against one.", "The values with spin–orbit coupling rest on a further run, with no atom moved and the spins started along c. All the others leave it out. In our tests on six compounds, our DFT code and VASP differed by 0.01 eV per atom on average in the coupling's effect on the formation energy.", "The hull is built from a list of measured and predicted phases of these elements, in the same method. Most of those were relaxed by a learned potential and then loosely by DFT, which in a few left the potential's cell as it was.", "In our tests the cohesive energies of 22 transition metals missed by 0.4 eV per atom on average, and a compound carries its elements' errors in proportion.", "The states at the Fermi level are averaged over about 0.1 eV.", "A label such as Au1 counts that element's sites, in the structure's order.", "The formation energy is relative to antiferromagnetic bcc Cr, fcc Au and fcc Al.", "Our list of phases has no other structure of this formula, so none was compared.", "r²SCAN puts the magnetic metals Cr, Fe and Co too low in energy beside many of their compounds, so one that has been made can seem unstable, most of all where that element is among its competing phases. In our tests, the formation energies of CoSb, Co₂P, Zr₂Co, HfCo₂, FeGe, FeSi and Cr₃Si lay about 0.1 to 0.2 eV per atom above measured ones, but those of Pt's alloys with Cr or Fe (CrPt₃, FePt, FePt₃ and Fe₃Pt) lay about as far below.", "r²SCAN can give a metal moments that are too large, or that the real one lacks, and can choose the wrong order."], "structure": {"cell": {"a": 4.661, "b": 9.044, "c": 14.086}, "sites": [["Cr", "4a", 0, 0, 0], ["Au", "8h", 0, 0.3387, 0], ["Au", "16m", 0, 0.1536, 0.1709], ["Al", "8i", 0, 0, 0.342]], "relaxed_in": "r²SCAN", "before_relaxation": {"source": "a calculated one from the Alexandria database", "space_group": "Fmmm", "cell": {"a": 4.657, "b": 9.322, "c": 14.028}, "sites": [["Cr", "4a", 0, 0, 0], ["Au", "8h", 0, 0.3388, 0], ["Au", "16m", 0, 0.1517, 0.1715], ["Al", "8i", 0, 0, 0.3426]]}}, "values": {"formation_energy_eV_per_atom": -0.252, "energy_above_hull_meV_per_atom": 2, "cohesive_energy_eV_per_atom": 3.72, "band_gap_eV": 0.0, "states_at_fermi_level_per_eV_per_atom": 0.25, "unenhanced_sommerfeld_coefficient_mJ_per_K2_per_mol_of_atoms": 0.6, "density_g_per_cm3": 14.41, "volume_Å3_per_atom": 16.49, "magnetic_order": "antiferromagnetic", "kind_of_order_is_decided_in_this_method": true, "net_moment_μB_per_formula_unit": 0.0, "formation_energy_with_spin_orbit_eV_per_atom": -0.269, "band_gap_with_spin_orbit_eV": 0.0, "states_at_fermi_level_with_spin_orbit_per_eV_per_atom": 0.25, "dimensions_of_bonding": 3, "is_polar": false, "nearest_neighbours_Å": {"Au–Al": 2.66, "Cr–Au": 2.75}, "neighbours": {"Cr": "10 Au (4 at 2.75, 4 at 2.78 and 2 at 3.06 Å)", "Au1": "2 Al at 2.66 Å, 3 Cr (2 at 2.75 and 1 at 3.06 Å) and 5 Au (2 at 2.83, 1 at 2.92 and 2 at 2.93 Å)", "Au2": "4 Al (2 at 2.72, 1 at 2.78 and 1 at 3.14 Å), 7 Au at 2.78 to 3.23 Å and 1 Cr at 2.78 Å", "Al": "10 Au (8 at 2.66 to 2.78 and 2 at 3.14 Å)"}, "shortest_distances_of_other_pairs_Å": {"Cr–Al": 3.22, "Al–Al": 3.48}, "lowest_mixture_of_other_formulas": [{"formula": "Au8Al3", "space_group": "R-3c", "share_of_atoms": 0.667, "formation_energy_eV_per_atom": -0.274, "structure_is_from": "the Materials Project"}, {"formula": "CrAu", "space_group": "P4/mmm", "share_of_atoms": 0.222, "formation_energy_eV_per_atom": -0.147, "structure_is_by_analogy": true}, {"formula": "Au7Al4", "space_group": "P2_1/m", "share_of_atoms": 0.111, "formation_energy_eV_per_atom": -0.349, "structure_is_from": "our own calculations"}], "energy_above_that_mixture_meV_per_atom": 2}, "run_times": {"relaxation_and_ground_state": ["The learned potential PET-OMat, first guess at the structure, which DFT may not use (9 atoms): 8 s on 4 vCPUs (AMD EPYC).", "Our DFT code, r²SCAN single point, 3 runs (9 atoms, spin-polarised): from 12 s (75 k-points) to 15 s (240 k-points, light settings) on 4 vCPUs (AMD EPYC), summing to 42 s.", "Our DFT code, r²SCAN single point, 6 runs (spin-polarised): from 10 s (18 atoms, 120 k-points, light settings) to 23 s (18 atoms, 128 k-points, light settings) on 16 vCPUs (AMD EPYC), summing to 90 s.", "Our DFT code, r²SCAN relaxation, 2 runs (spin-polarised): 13 s (9 atoms, 240 k-points, 6 steps) and 33 s (18 atoms, 324 k-points, 5 steps) on 16 vCPUs (AMD EPYC).", "Our DFT code, r²SCAN single point with band energies (18 atoms, 324 k-points, bands at 156 k-points, spin-polarised): 45 s on 16 vCPUs (AMD EPYC).", "Our DFT code, r²SCAN single point with density of states (18 atoms, 96 k-points, 768-point k-mesh for the density of states, spin-polarised): 34 s on 16 vCPUs (AMD EPYC).", "Our DFT code, r²SCAN+SOC single point with density of states (18 atoms, 96 k-points, 768-point k-mesh for the density of states): 1.9 min on 16 vCPUs (AMD EPYC).", "Together these used 92 vCPU-minutes."]}}